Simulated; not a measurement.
{"film": "amorphous In–Ga–Zn oxide (In:Ga:Zn = 3:1:2)", "defect": "one H in an oxygen vacancy", "method": "Plane-wave PAW DFT in VASP 6.6.1, with the potentials In_d, Ga_d_GW, Zn, O and H, at 450 eV, in a periodic amorphous cell of about 72 metal atoms, made self-consistent at the one k-point (¼, ¼, ¼). Each run begins with a rough one in PBEsol, which in a charged cell gives a BRMIX warning, as it starts from neutral atoms. Every run is a single point at a structure that r²SCAN relaxed in our DFT code, in a cell that a learned potential had quenched. A defect's structure is a minimum from a search about one site. It needn't be the lowest there, nor its charge the stable one. The cell has one defect for about 100 O, and a uniform background cancels any charge. Its O are matched to the perfect film's by the least movement, which also names any vacant site, and a distance from the defect is from the nearest of that site and its H. r²SCAN and LAK are meta-GGAs, and HSE06 is a screened hybrid. A hyperfine coupling, as ESR or ENDOR sees it, is between the cell's one unpaired electron and a nucleus, with the atoms at rest, scalar relativity and no spin–orbit coupling. It has an isotropic (Fermi contact) part and a dipolar one, and its principal values include both. The core's polarisation is included for O, and left out for the metals. The nuclear g-factors are 5.586 for ¹H, −0.758 for ¹⁷O, 1.231 for ¹¹⁵In, 1.344 for ⁶⁹Ga and 0.350 for ⁶⁷Zn, from PySCF's table. An atom's spin is that within its own sphere, so the atoms' spins add up to less than one, and H's small sphere holds only about 37% of a neutral H atom's. The spread is the share of the atoms over which the spin lies, by the participation ratio of their spins' sizes. The pattern's standard deviation is that in field of all the ESR lines together, resolved splittings included, from the couplings of all the cell's In, Ga and H, taken as those isotopes, over all directions, at a g of 2 and in a much greater field. It isn't one line's width, and where one nucleus gives most of it, ESR may see separate lines. In, Ga and Zn count as bonded to O within 2.65, 2.35 and 2.5 Å, and to H within 2.45, 2.2 and 2.25, and H to O within 1.3. Sites with no such form, which can be most of them, give no value. Two sites that lead to one form count once, and a quantity is over those that have it in all its methods.", "film's_making": "The film is modelled by 7 cubic, periodic and stoichiometric cells of 168 atoms, with no surface and no hydrogen of their own. A learned potential cooled each from a melt, at 10 K/ps from 1,900 to 700 K, at no pressure. 1 more of this film's cells was dropped for beginning to crystallise. r²SCAN relaxed the cells to zero pressure, though a cube keeps a shear stress of about 1 GPa, and aged them: it put a vacancy (neutral, and +2) or a proton at each O, or a hydride beside each metal atom, relaxed, undid that and relaxed again, and kept any form that was over 0.04 eV lower with no O–O or metal–metal bond. A wider search can still find lower ones. A sputtered or ALD film isn't made so, and its structure may differ.", "known_errors": "Such a form is almost never the stable one, and many sites have none. Of about 2,100, 99% lay over the mean of the two neighbouring charges in HSE06, and a neutral H atom by 1.7 to 3.2 eV. In eight small radicals in r²SCAN, each element's largest principal values were on average within 3% of those of PySCF with all electrons. In another, whose spin lies in a p orbital of O, r²SCAN's isotropic part there was 50% too large, and HSE06's 4%. At a Zn with spin in its d shell, the core's term that is left out can exceed the isotropic coupling. In six defects' cells in r²SCAN, four k-points moved the largest isotropic coupling by at most 3%, though in three the gap closed, so a larger cell, which wasn't tried, might not hold the electron so. LAK's and HSE06's values are at r²SCAN's structure, and would differ at their own. No second code has repeated a film.", "lab_check": "Against the largest principal values at ten nuclei, of interstitial Zn in ZnSe, H in CaF₂, muonium in MgO and the radicals ZnH, GaO and InO, HSE06's median miss was 5%, with eight within 30%, which passes our bars of 15% and three quarters. r²SCAN's was 5%, and LAK's 6%. But the only Ga and In among them, in GaO and InO, were 46 and 68% too small in HSE06, 30 and 44% in r²SCAN, and 10 and 12% in LAK. We found no measured coupling of a vacancy, or in a film.", "summary_of": "Hyperfine couplings", "density_g/cm³": 6.19, "cells": 5, "the standard deviation of the whole ESR pattern at charge 0 (with one electron trapped on metals), in mT": {"values": 7, "how_many_of_those_are_of_a_form_that": {"is shallow in r²SCAN, and may ionise in a larger cell": 5, "lies over another that a wider search found at its site": 2}, "mean": {"r²SCAN": 369.2, "LAK": 393.3, "HSE06": 400.5}, "standard_deviation": {"r²SCAN": 299.1, "LAK": 325.0, "HSE06": 327.9}}, "¹H's isotropic coupling at an H that isn't a hydroxyl's at charge 0 (with one electron trapped on metals), in MHz": {"values": 7, "how_many_of_those_are_of_a_form_that": {"is shallow in r²SCAN, and may ionise in a larger cell": 5, "lies over another that a wider search found at its site": 2}, "mean": {"r²SCAN": 86, "LAK": 76, "HSE06": 74}, "standard_deviation": {"r²SCAN": 34, "LAK": 33, "HSE06": 33}}, "¹¹⁵In's isotropic coupling at the metal with the most spin at charge 0 (with one electron trapped on metals), in MHz": {"values": 4, "how_many_of_those_are_of_a_form_that": {"is shallow in r²SCAN, and may ionise in a larger cell": 4, "lies over another that a wider search found at its site": 1}, "mean": {"r²SCAN": 5496, "LAK": 5882, "HSE06": 5997}, "standard_deviation": {"r²SCAN": 2165, "LAK": 2422, "HSE06": 2361}, "least": {"r²SCAN": 2301, "LAK": 2300, "HSE06": 2465}}}